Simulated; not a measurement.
{"formula": "LiZnN", "space_group": "F-43m", "property": "band gap", "method": {"name": "HSE06, without phonons or spin–orbit coupling, but for the values that name the coupling", "program": "dft", "known_error": "In our tests on 150 semiconductors to which it gave 1 to 4 eV, HSE06 missed the measured gap by 0.3 eV on average, and was up to about 1 eV too narrow in ionic ones."}, "caution": "The crystal's structure or ground state is in some doubt; see the notes after the results.", "values": {"band_gap_eV": 1.9, "gap_type": "direct", "valence_top_at": "Γ", "conduction_bottom_at": "Γ", "least_direct_gap_eV": 1.9, "band_gap_with_spin_orbit_eV": 1.89}, "measured": ["The measured band gap is 1.91 eV, at an unstated temperature, taken here to be of the form with space group F-43m (quoted by Dey et al., arXiv:2302.04861, 2023).", "A measured gap includes the effects of vibrations and of spin–orbit coupling, which usually narrow it, and an optical one is lower again by the exciton's binding. Where the gap is indirect, a value that isn't said to be direct or indirect may be the lowest direct gap.", "Measured: band gap 1.98 eV (photoacoustic spectroscopy)."], "structure": {"cell": {"a": 4.863}, "sites": [["Li", "4a", 0, 0, 0], ["Zn", "4b", 0.5, 0.5, 0.5], ["N", "4c", 0.25, 0.25, 0.25]], "relaxed_in": "r²SCAN", "starting_structure": "a measured one from the Crystallography Open Database"}, "ground_state": {"method": "r²SCAN", "program": "dft", "energy_above_hull_meV_per_atom": 0, "band_gap_eV": 1.05, "magnetic_order": "none"}, "notes_on_the_results": {"notes": ["The gap with spin–orbit coupling is HSE06's, less the 0.01 eV that the coupling takes from the gap in r²SCAN on this structure.", "The remaining notes are on the crystal's structure and ground state.", "Learned potentials relaxed some other structures of this formula and put them higher, and DFT didn't calculate them, so one may still be lower."]}, "run_times": {"this_property": ["HSE06 single point (3 atoms, 8×8×8 k-mesh): 5 s on 16 vCPUs (Intel Xeon).", "r²SCAN+SOC single point with band energies (3 atoms, 7×7×7 k-mesh, with a search for the band edges over many further k-points): 4 s on 4 vCPUs (AMD EPYC).", "Together these used 96 vCPU-seconds.", "Of these, the runs added for a study of the band edges with spin–orbit coupling (methods run: r²SCAN+SOC) used 16 vCPU-seconds.", "A calculation may also rest on runs that weren't added for it."]}}